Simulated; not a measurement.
{"subject": "Diffusion of one W adatom on Cu(100) with Mg in a quarter of its top layer", "series": ["Adatoms on Cu(100) with Mg in a quarter of its top layer, in which the adatom changes", "W adatoms on Cu(100), with a solute in a quarter of its top layer, in which the solute changes"], "substrate": "The cell has Cu₇₆Mg₄ and one adatom, in 10.07 × 10.07 Å at 90°, and is 22.6 Å high. It was cut from the fcc crystal (a = 3.561 Å in r²SCAN+rVV10), with close-packed rows along x, and its lowest 32 atoms are held. The added element's arrangement is a chosen model, p(2×2), and wasn't compared with others, such as mixed, clustered or misfitted ones. The clean slab was relaxed in each semilocal method, also from one random shake, which found nothing lower by over 0.02 eV. No other reconstruction was tried, whatever the real face does.", "method": {"r²SCAN+rVV10": "Plane-wave PAW in the DFT code, with a cutoff of 450 eV (the middle of a smooth one), 3 × 3 k-points centred on Γ, Gaussian smearing of 0.15 eV extrapolated to zero, and a dipole correction. Spin is collinear, with a free moment. Each site and saddle is converged to 0.03 eV/Å on DFT's own forces, and each saddle's DFT curvature along its path is negative or nearly zero, unless a doubt says otherwise. Forces had an SCF tolerance of 1e-6 eV an atom, which is looser than the default. Each energy had the default, and the program's search for lower electronic states.", "PBEsol": "Converged in the same way at its own lattice constant (+0.1%), with a cutoff of 420 eV. Its points began at r²SCAN+rVV10's, and it had no search of its own for other sites or paths.", "RPBE": "Converged in the same way at its own lattice constant (+3.2%), with a cutoff of 420 eV. Its points began at r²SCAN+rVV10's, and it had no search of its own for other sites or paths.", "search": "The learned potential PET-MAD-S v1.6.0 and then PET-OMat-S v1.0.0, corrected to this case's 30 r²SCAN+rVV10 points, proposed the structures. From 9 unlike places it found 1 site and traced 2 paths between sites, and 4 exchanges with one surface atom, of which DFT followed the lowest if it came within about 0.6 eV of the hops. Every energy here is DFT's, but which sites a saddle joins, and the stability of each point in other directions, rest on that corrected potential.", "left_out": "The energies have no zero-point or thermal part, and no spin–orbit coupling. The cell is neutral, and the surface has no defects but those named."}, "known_errors": ["No measurement on a strained, capped, alloyed or partly covered metal was compared. Against 87 measured barriers on flat faces, mostly of metals, r²SCAN+rVV10's median error is 26% (0.08 eV), more often too high than too low, which misses our mark of 20%. Between cases that share an adatom or a substrate and differ by over 0.1 eV, it has the right order in 169 of 186 pairs, with a mean error of 47% of the mean difference. The measurements have errors too, and those of different laboratories sometimes differ severalfold. On the 67 that all three have, the median errors are 25% in r²SCAN+rVV10, 26% in PBEsol and 19% in RPBE.", "Against 26 measured adsorption energies of metal atoms, nearly all on metals, r²SCAN+rVV10's median error is 26% (0.53 eV; always guessing the measured median gives 15%), and it binds too strongly in 21. That misses our mark of 10%.", "A harder search from other starts, begun on another potential, was made for 24 random cases of this sort. It changed none of 31 barriers by over 0.03 eV, and 2 more had a value in only one of the searches. Rearranged structures are only met by chance, and it met one over 0.1 eV below the usual search's lowest in 1 of those cases. In one its lowest site was 1.6 eV (20%) higher.", "In 15 random cases on flat metals, two more layers with a finer k-mesh and more vacuum changed barriers by a mean of 0.01 eV (2% of their mean size) and at most 0.03 eV, and adsorption energies by a mean of 0.04 eV (1% or less of their mean size) and at most 0.14 eV. In 1 case the larger cell gave no barrier. In one more the two cells' lowest sites were unlike structures, 2.8 eV apart.", "In 11 random cases on flat metals, a wider cell changed barriers by a mean of 0.01 eV (3% of their mean size) and at most 0.07 eV, and adsorption energies by a mean of 0.04 eV (1% of their mean size) and at most 0.11 eV. In one more the two cells' lowest sites were unlike structures, 1.1 eV apart."], "meanings": "An adsorption energy is from the clean slab and the free atom, and is negative where the atom binds. A barrier for hopping is the highest saddle on the lowest route that was found from the adatom's lowest site to a copy of it, less that site's energy. A structure counts as rearranged, and not as a site, if an atom of the slab has left its place, or if the adatom lies over 2 Å below where it would touch the slab from above (by covalent radii). In an exchange the adatom takes a surface atom's place, and that atom becomes the adatom. Its barrier also counts from the lowest site.", "doubts": ["Some of these results are doubtful; see the notes after them."], "energies_eV": {"barrier for hopping, in the easiest direction": {"r²SCAN+rVV10": 0.767, "PBEsol": 0.945, "RPBE": 0.687}, "barrier for exchange with a surface atom": {"r²SCAN+rVV10": 0.563, "PBEsol": 0.387, "RPBE": 0.402}, "adsorption energy": {"r²SCAN+rVV10": -3.394, "PBEsol": -3.951, "RPBE": -2.937}, "energy after an exchange, from the adatom's lowest site": {"r²SCAN+rVV10": -1.853}, "adsorption energy in the rearranged structure": {"r²SCAN+rVV10": -4.883}}, "agreement_between_methods": ["The barrier for hopping spans 0.258 eV among these 3 methods, or 32% of their mean size.", "The adsorption energy spans 1.014 eV among these 3 methods, or 30% of their mean size.", "Of the easiest hop and exchange, exchange is lower in r²SCAN+rVV10, PBEsol and RPBE.", "They agree on the sign of each energy that more than one of them gives."], "rates_per_second": {"about": "At 25, 100, 250 and 400 °C, for crossing one copy of that saddle from the site that its barrier counts from, by transition-state theory with no tunnelling or recrossing. Every method takes r²SCAN+rVV10's prefactors, which treat the adatom alone, on a held slab, as a quantum harmonic oscillator. The prefactors haven't been checked against measurements, and an error of 0.1 eV in a barrier changes a rate 49-fold at 25 °C and 5.6-fold at 400 °C.", "hopping, in the easiest direction": {"prefactor": "3.0e12, 3.0e12, 3.0e12, 3.0e12 (from vibrations of 1.8, 2.4 and 3.3 THz at the site, and 1.5 and 3.3 THz across the saddle)", "r²SCAN+rVV10": "3.3e-1, 1.3e2, 1.2e5, 5.4e6", "PBEsol": "3.2e-4, 5.2e-1, 2.4e3, 2.5e5", "RPBE": "7.3e0, 1.6e3, 7.2e5, 2.2e7", "fastest_over_slowest": "2.3e4, 3.1e3, 3.1e2, 85"}, "exchange with a surface atom": {"prefactor": "3.0e12, 3.0e12, 3.0e12, 3.0e12 (assumed to be that for hopping in the easiest direction, so these rates may be tenfold off or more)", "r²SCAN+rVV10": "9.2e2, 7.5e4, 1.1e7, 1.8e8", "PBEsol": "8.6e5, 1.8e7, 5.6e8, 3.8e9", "RPBE": "4.8e5, 1.1e7, 4.0e8, 2.9e9", "fastest_over_slowest": "9.4e2, 2.4e2, 50, 21"}}, "routes_in_r²SCAN+rVV10": {"barrier for hopping, in the easiest direction": "Routes of this height span the whole plane. On the corrected potential one of them has 2 moves, of 1.9 and 3.2 Å, and advances by (0.0, -5.0) Å.", "barrier for exchange with a surface atom": "On the corrected potential the Cu atom that is pushed out ends 2.8 Å from where the adatom was."}, "sites_and_saddles_in_r²SCAN+rVV10": {"lowest site": {"place": "0.5 Å from a fourfold hollow", "nearest_neighbours_A": "1 Cu at 2.43, 1 Cu at 2.53, 1 Cu at 2.54, 1 Mg at 2.85", "height_over_the_clean_slab's_outermost_atom_A": 1.43, "most_displaced_atom_of_the_slab": "Mg, by 0.29 Å", "adatom's_Bader_charge_e": -0.15, "adatom's_Hirshfeld_moment_muB": 3.42, "cell's_moment_muB": 3.59, "change_in_the_work_function_eV": -0.14, "atoms_around_the_adatom_A": "W 0.00 0.00 0.00; Cu 1.06 1.06 -1.92; Cu 0.78 -1.54 -1.86; Cu -1.54 0.79 -1.85; Mg -1.79 -1.78 -1.33; Cu -0.34 -0.34 -3.68; Mg 3.27 -1.55 -1.35; Mg -1.56 3.27 -1.35; Cu 3.51 0.94 -1.97; Cu 0.94 3.52 -1.97"}, "saddle of the hop": {"energy_over_the_lowest_site_eV": 0.767, "place": "the site atop an atom", "nearest_neighbours_A": "1 Cu at 2.39", "height_over_the_clean_slab's_outermost_atom_A": 1.7, "most_displaced_atom_of_the_slab": "Cu, by 0.16 Å", "adatom's_Bader_charge_e": -0.35, "adatom's_Hirshfeld_moment_muB": 4.11, "cell's_moment_muB": 4.22, "change_in_the_work_function_eV": -0.13, "adatom's_rough_share_of_the_motion_along_the_path": 0.95, "atoms_around_the_adatom_A": "W 0.00 0.00 0.00; Cu 0.00 0.00 -2.39; Mg -2.50 0.00 -1.65; Mg 2.50 0.00 -1.64; Cu 0.00 -2.47 -2.07; Cu 0.00 2.47 -2.07; Cu -2.51 -2.52 -2.22; Cu -2.51 2.52 -2.22; Cu 2.52 2.52 -2.22; Cu 2.52 -2.52 -2.22"}, "saddle of the exchange": {"energy_over_the_lowest_site_eV": 0.563, "nearest_neighbours_A": "1 Cu at 2.33, 2 Cu at 2.38, 1 Mg at 2.82", "height_over_the_clean_slab's_outermost_atom_A": 0.78, "most_displaced_atom_of_the_slab": "Cu, by 1.23 Å, with its neighbours 2 Cu at 2.24, 1 W at 2.33, 1 Cu at 2.45 Å", "adatom's_Bader_charge_e": -0.02, "adatom's_Hirshfeld_moment_muB": 2.42, "cell's_moment_muB": 2.84, "change_in_the_work_function_eV": 0.09, "adatom's_rough_share_of_the_motion_along_the_path": 0.38, "atoms_around_the_adatom_A": "W 0.00 0.00 0.00; Cu -1.59 -1.58 -0.63; Cu -0.69 1.87 -1.29; Cu 1.87 -0.70 -1.29; Mg 1.94 1.93 -0.71; Cu 0.48 0.48 -2.91; Mg -3.07 1.55 -0.57; Mg 1.55 -3.08 -0.57; Cu -2.01 0.36 -2.87; Cu 0.36 -2.02 -2.87; Cu -0.83 -3.58 -1.31; Cu -3.59 -0.83 -1.31"}, "end of the exchange": {"energy_over_the_lowest_site_eV": -1.853, "nearest_neighbours_A": "1 Cu at 2.42, 2 Cu at 2.53, 2 Cu at 2.56, 1 Cu at 2.57, 2 Cu at 2.59, 1 Cu at 2.66", "height_over_the_clean_slab's_outermost_atom_A": -0.36, "most_displaced_atom_of_the_slab": "Cu, by 2.41 Å, with its neighbours 1 W at 2.42, 2 Cu at 2.48, 1 Mg at 2.66 Å", "place": "in the place of the atom that it pushed out", "adatom's_Bader_charge_e": 0.41, "adatom's_Hirshfeld_moment_muB": 0.57, "cell's_moment_muB": 0.91, "change_in_the_work_function_eV": 0.0, "atoms_around_the_adatom_A": "W 0.00 0.00 0.00; Cu -1.16 -1.16 1.77; Cu 2.53 -0.07 -0.15; Cu -0.07 2.53 -0.15; Cu 1.23 1.23 -1.88; Cu -1.34 1.18 -1.84; Cu 1.18 -1.34 -1.84; Cu -2.58 -0.22 -0.04; Cu -0.21 -2.58 -0.04; Cu -1.35 -1.35 -1.85; Mg -2.52 2.26 0.49; Mg 2.26 -2.52 0.49; Mg 2.41 2.40 0.42; Cu -0.08 -0.08 -3.64; Mg -2.77 -2.78 0.39"}, "rearranged structure": {"energy_over_the_lowest_site_eV": -1.49, "nearest_neighbours_A": "1 Cu at 2.53, 3 Cu at 2.55, 1 Cu at 2.56, 1 Cu at 2.57, 1 Cu at 2.58, 1 Cu at 2.59", "height_over_the_clean_slab's_outermost_atom_A": -0.37, "most_displaced_atom_of_the_slab": "Cu, by 2.51 Å, with its neighbours 1 Cu at 2.45, 1 Cu at 2.47, 3 Cu at 2.48, 1 W at 2.53, 1 Mg at 2.54, 1 Mg at 2.55 Å", "adatom's_Bader_charge_e": 0.38, "adatom's_Hirshfeld_moment_muB": 0.0, "change_in_the_work_function_eV": 0.01, "atoms_around_the_adatom_A": "W 0.00 0.00 0.00; Cu 0.02 2.53 -0.14; Cu -2.54 0.13 -0.12; Cu 2.55 -0.01 -0.12; Cu 1.23 -1.29 -1.83; Cu -0.12 -2.56 -0.03; Cu -1.29 -1.26 -1.82; Cu 1.28 1.26 -1.86; Cu -1.25 1.29 -1.87; Mg 2.37 -2.48 0.47; Mg 2.49 2.49 0.43; Mg -2.66 -2.31 0.51; Mg -2.45 2.62 0.47; Cu 0.00 0.00 -3.64"}}, "clean_surface": {"work_function_eV": {"r²SCAN+rVV10": 4.05, "PBEsol": 4.03, "RPBE": 3.83}, "top_layer's_d_band_centre_from_the_Fermi_level_eV": {"r²SCAN+rVV10": {"Cu": -2.71}}}, "free_atom": {"moment_muB": {"r²SCAN+rVV10": 6.0, "PBEsol": 6.0, "RPBE": 6.0}, "note": "Each is that method's lowest state, while the real atom has 4 unpaired electrons (by ASE's table)."}, "notes_on_the_results": {"doubts": ["r²SCAN+rVV10 converged on a lower saddle than the one given, which the search's last paths don't include, so it may have missed a lower route.", "The search met a structure in which the atom has gone beneath the surface, or displaced or reacted with its atoms, and which is 1.49 eV lower in r²SCAN+rVV10. So any barriers are those of a metastable adatom, and the barrier to that structure, which wasn't calculated, may be lower.", "The methods give the adatom unlike spins at its lowest site, with 3.4 μB in r²SCAN+rVV10, 2.4 μB in PBEsol and 3.1 μB in RPBE."]}, "run_times": ["r²SCAN+rVV10 relaxation of a bulk metal in the DFT code (1 atoms): 8 s on 8 vCPUs (AMD EPYC).", "r²SCAN+rVV10 relaxation of a clean slab (80 atoms): 413 s on 16 vCPUs (AMD EPYC).", "search for sites and paths on the learned potential PET-MAD-S v1.6.0 (81 atoms): 460 s on 8 vCPUs (Intel Xeon).", "r²SCAN+rVV10 single points that steer the search in the DFT code, 8 runs (81 atoms): 106 to 599 s each on 16 vCPUs (AMD EPYC, Intel Xeon).", "search for sites and paths on the learned potential PET-OMat-S v1.0.0, corrected to the DFT points so far, 6 runs (81 atoms): 136 to 396 s each on 8 vCPUs (AMD EPYC).", "r²SCAN+rVV10 points that settle a minimum, and its search for lower states, in the DFT code, 3 runs (81 atoms): 840 to 1,871 s each on 16 vCPUs (AMD EPYC, Intel Xeon).", "r²SCAN+rVV10 points that settle a saddle, and its search for lower states, in the DFT code, 2 runs (81 atoms): 497 to 1,098 s each on 16 vCPUs (AMD EPYC, Intel Xeon).", "r²SCAN+rVV10 single point of a clean slab, with the search for lower states, in the DFT code (80 atoms): 617 s on 16 vCPUs (AMD EPYC).", "r²SCAN+rVV10 states of a free atom in the DFT code (1 atoms): 31 s on 8 vCPUs (AMD EPYC).", "r²SCAN+rVV10 single points for the adatom's vibrations in the DFT code, 2 runs (81 atoms): 780 to 1,104 s each on 16 vCPUs (AMD EPYC 9755, Intel Xeon).", "PBEsol relaxation of a bulk metal in the DFT code (1 atoms): 7 s on 8 vCPUs (AMD EPYC).", "PBEsol relaxation of a clean slab, 2 runs (80 atoms): 27 to 254 s each on 16 vCPUs (AMD EPYC).", "PBEsol single point of a clean slab, with the search for lower states, in the DFT code (80 atoms): 394 s on 16 vCPUs (AMD EPYC).", "PBEsol states of a free atom in the DFT code (1 atoms): 13 s on 8 vCPUs (AMD EPYC).", "PBEsol points that settle a minimum, and its search for lower states, in the DFT code (81 atoms): 446 s on 16 vCPUs (Intel Xeon).", "PBEsol points that settle a saddle, and its search for lower states, in the DFT code, 2 runs (81 atoms): 593 to 844 s each on 16 vCPUs (Intel Xeon).", "RPBE relaxation of a bulk metal in the DFT code (1 atoms): 6 s on 8 vCPUs (AMD EPYC).", "RPBE relaxation of a clean slab, 2 runs (80 atoms): 45 to 400 s each on 16 vCPUs (AMD EPYC).", "RPBE single point of a clean slab, with the search for lower states, in the DFT code (80 atoms): 393 s on 16 vCPUs (AMD EPYC).", "RPBE states of a free atom in the DFT code (1 atoms): 13 s on 8 vCPUs (AMD EPYC).", "RPBE points that settle a minimum, and its search for lower states, in the DFT code (81 atoms): 316 s on 16 vCPUs (AMD EPYC).", "RPBE points that settle a saddle, and its search for lower states, in the DFT code, 2 runs (81 atoms): 534 to 555 s each on 16 vCPUs (AMD EPYC, Intel Xeon).", "r²SCAN+rVV10 single points that steer the search in the DFT code (81 atoms): 13 s on one H100.", "r²SCAN+rVV10 points that settle a minimum, and its search for lower states, in the DFT code (81 atoms): 57 s on one H100.", "r²SCAN+rVV10 points that settle a saddle, and its search for lower states, in the DFT code (81 atoms): 45 s on one H100.", "PBEsol points that settle a saddle, and its search for lower states, in the DFT code (81 atoms): 40 s on one H100.", "RPBE points that settle a saddle, and its search for lower states, in the DFT code (81 atoms): 58 s on one H100."]}